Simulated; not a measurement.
{"formula": "FeRuIrSi", "space_group": "F-43m", "property": "magnetic moments under pressure", "method": {"name": "r²SCAN, from cells of slightly less and more volume with the shape and atoms relaxed, at 0 K", "program": "dft", "known_error": "In our tests of r²SCAN on three strongly magnetic metals, the net moment's fall with pressure was within 12% of the measured one in two of them, but three times too small in YFe₂, and in 29 crystals whose d ln m/d ln V was 1 or more, another meta-GGA found no magnetic order in half, and typically differed by a factor of two in the rest."}, "notes": ["The values leave out spin–orbit coupling.", "The remaining notes are on the crystal's structure and ground state.", "r²SCAN puts the magnetic metals Cr, Fe and Co too low in energy beside many of their compounds, so one that has been made can seem unstable, most of all where that element is among its competing phases.", "The magnetic orders were compared without spin–orbit coupling, which is strong on Ru, and can change which is lowest.", "r²SCAN can give a metal moments that are too large, or that the real one lacks, and can choose the wrong order."], "structure": {"cell": {"a": 5.911}, "sites": [["Fe", "4a", 0, 0, 0], ["Ru", "4c", 0.25, 0.25, 0.25], ["Ir", "4d", 0.75, 0.75, 0.75], ["Si", "4b", 0.5, 0.5, 0.5]], "relaxed_in": "r²SCAN", "starting_structure": "a calculated one from the Alexandria database"}, "values": {"log_moment_slope_with_log_volume": 0.29, "hydrostatic_bulk_modulus_GPa": 268}, "ground_state": {"method": "r²SCAN", "program": "dft", "energy_above_hull_meV_per_atom": 28, "magnetic_order": "ferromagnetic"}, "notes_on_the_results": {"notes": ["With 2% less and more volume (steps of 0.02 in ln V), and the shape and atoms relaxed, in the same magnetic order, the pressure changes by +5.60 and −5.11 GPa, which is a bulk modulus of 268 GPa.", "The integral of the spin density's size, which is 1.19 μB per atom, changes by −0.59% when squeezed and by +0.58% when stretched, so d ln m/d ln V is 0.29. The net moment changes by −0.020 and +0.019 μB per formula unit."]}, "run_times": {"this_property": ["r²SCAN relaxation in a fixed cell, 3 runs (4 atoms, 16×16×16 k-mesh, spin-polarised, 1 step): 8 to 11 s each on 16 vCPUs (AMD EPYC), summing to 28 s."]}}